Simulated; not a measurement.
{"material": "amorphous B₄₀Si₃₇Al₂₃ oxide", "family": "silicate glasses and oxynitrides", "design": {"base": "Al", "second": "B", "second_percent": 40, "third": "Si", "third_percent": 37, "fourth": null, "fourth_percent": 0, "nitrogen": 0}, "nominal_atomic_percent": {"Al": 8.57, "B": 14.9, "O": 62.76, "Si": 13.78}, "method": "One cell of this glass, which learned potentials quenched from the melt and DFT then relaxed. One cell's values scatter about the glass's. Springs kept the hot anions from pairing. So fast a quench leaves more disorder than a real glass has, and the composition may really crystallise or unmix. VASP then calculated the cells in r²SCAN+rVV10 at one k-point, without spin. A cell counts as relaxed if no force is over 0.15 eV/Å. A learned potential proposes how the ions follow a strain or a field, and directions in which it slides are pinned. That can leave one cell's modulus a fifth too high. The moduli are Voigt's averages, an upper bound. Neighbours are counted within 1.32 times the cation's usual distance to its three nearest anions, and their means are over the cations. The mean bond length averages each kind of bond's median. The formation energy is from the elements' crystals and molecules, whose runs had their own cutoff and k-meshes, with no correction. The electrons' responses are plain r²SCAN's. The spectrum is of independent electrons on a finer mesh, with the empty bands raised by HSE06's shift. Tauc's line is fitted where α is 30,000 to 200,000 per cm, and no gap is given where it ends well below the cells' lowest transitions. The index is at 633 nm, from ε∞ in a finite field, with that spectrum's dispersion.", "check_against_measurements": {"summary": "Against measurements on dense films and bulk glasses of oxides and oxynitrides, this method's mean error, and its root-mean-square error in a change, were: density 1% low and 5% (45 cases); Young's modulus 18% low and 21% (29 cases); index 1% high and 3% (34 cases); dielectric constant κ 3% low and 37% (76 cases); Tauc gap 13% low and 23% (31 cases, and 1 with no value). Over amorphous materials of all sorts, they were 1% high and 2% for 50 bond lengths, and 1% high and 13% for 53 coordination numbers. No formation energy or thermal conductivity was compared.", "properties": {"density": {"bar": "met", "least_change_taken_as_resolved": "12%"}, "Young's modulus": {"bar": "missed, with an error in a change of 21% (23% among films), against a bar of 11% and 64% for predicting no change", "least_change_taken_as_resolved": "26%"}, "refractive index": {"bar": "missed, with an error in a change of 4.1% among films, against a bar of 3.5% and 19% for predicting no change", "least_change_taken_as_resolved": "7%"}, "dielectric constant κ": {"bar": "missed, with an error in a change of 37% (45% among films), against a bar of 15% and 90% for predicting no change", "least_change_taken_as_resolved": "57%"}, "Tauc gap": {"bar": "missed, with an error in a change of 23%, against a bar of 9% and 39% for predicting no change", "least_change_taken_as_resolved": "26%"}, "mean bond length": {"bar": "missed, with an error in a change of 2.7% among films, against a bar of 2% and 22% for predicting no change", "least_change_taken_as_resolved": "4%"}, "mean coordination number": {"bar": "missed, with an error in a change of 13% (15% among films), against a bar of 10% and 69% for predicting no change", "least_change_taken_as_resolved": "17%"}}}, "atoms_in_the_cell": {"Al": 9, "B": 15, "O": 64, "Si": 14}, "density_g_per_cm3": 2.223, "youngs_modulus_gpa": 42.529, "mean_coordination": 3.684, "mean_bond_length_angstrom": 1.585, "formation_energy_ev_per_atom": -2.82, "bulk_modulus_gpa": 23.431, "shear_modulus_gpa": 17.758, "failures": [], "structure_from_the_learned_potential": {"cubic_cell_side_angstrom": 11.177, "positions_angstrom": {"Al": [[2.678, 7.925, 8.772], [4.127, 10.012, 7.57], [0.729, 6.442, 7.28], [1.831, 0.152, 8.358], [2.145, 3.948, 10.987], [7.45, 7.602, 1.517], [5.036, 8.672, 2.1], [6.787, 3.781, 3.131], [4.693, 2.789, 10.584]], "B": [[4.118, 3.967, 6.195], [2.459, 1.106, 10.886], [2.555, 6.793, 5.978], [0.843, 7.399, 4.132], [5.235, 5.809, 2.335], [10.787, 10.459, 7.298], [10.258, 5.583, 3.997], [3.931, 5.81, 9.914], [6.96, 10.525, 6.737], [9.496, 8.043, 3.523], [1.817, 0.419, 4.51], [3.918, 5.731, 4.406], [3.761, 10.486, 0.878], [5.456, 7.324, 8.696], [3.016, 1.617, 6.333]], "O": [[4.823, 0.636, 5.059], [7.222, 0.198, 5.737], [10.99, 4.881, 3.136], [10.866, 6.435, 1.064], [6.95, 3.62, 8.882], [2.659, 11.15, 0.44], [1.774, 4.773, 1.275], [6.663, 9.235, 1.284], [3.878, 4.464, 4.93], [3.752, 9.148, 1.054], [7.681, 4.61, 6.702], [0.838, 3.829, 9.895], [6.456, 10.634, 10.235], [4.026, 9.489, 5.954], [3.024, 2.352, 0.081], [5.864, 10.797, 7.71], [5.005, 1.544, 9.359], [3.809, 4.457, 10.321], [9.649, 3.157, 8.63], [9.936, 5.435, 9.948], [8.044, 3.177, 2.112], [2.765, 10.791, 3.958], [7.712, 1.2, 8.747], [10.459, 7.057, 4.035], [5.047, 4.58, 7.029], [7.859, 7.061, 5.819], [5.154, 6.222, 9.461], [7.53, 0.654, 1.205], [6.49, 2.354, 4.077], [2.158, 1.499, 5.278], [6.23, 2.341, 6.669], [4.517, 8.3, 8.439], [1.012, 8.735, 4.425], [2.6, 9.716, 8.556], [10.129, 8.076, 10.395], [10.43, 9.797, 6.148], [5.058, 9.49, 3.588], [2.853, 6.624, 9.96], [7.672, 9.417, 6.922], [4.938, 0.024, 1.103], [6.049, 2.632, 0.402], [9.812, 9.35, 3.685], [3.516, 2.849, 6.659], [6.726, 7.359, 8.222], [8.422, 7.573, 2.935], [8.55, 2.564, 10.835], [1.722, 1.07, 9.782], [0.666, 7.785, 8.427], [4.155, 6.069, 3.132], [2.549, 6.74, 7.341], [5.775, 7.036, 1.853], [10.338, 9.968, 8.523], [0.486, 0.125, 4.299], [8.263, 6.718, 0.332], [9.446, 5.092, 4.921], [3.197, 0.588, 7.276], [0.485, 0.28, 7.298], [9.334, 7.602, 7.885], [6.943, 5.151, 4.214], [0.019, 4.991, 7.677], [1.463, 6.822, 3.03], [1.217, 6.647, 5.515], [3.628, 6.807, 5.214], [5.687, 4.623, 2.036]], "Si": [[11.042, 9.854, 4.635], [6.207, 1.44, 5.312], [4.199, 10.353, 4.612], [6.248, 0.577, 9.074], [8.256, 2.667, 9.27], [6.452, 3.798, 7.341], [0.76, 5.714, 2.048], [7.541, 2.293, 0.901], [6.452, 10.766, 0.685], [7.936, 5.494, 5.387], [7.875, 7.849, 7.221], [10.732, 4.309, 9.068], [9.785, 6.598, 11.047], [10.371, 8.398, 8.856]]}}, "structure_relaxed_by_dft": {"cubic_cell_side_angstrom": 11.082, "positions_angstrom": {"Al": [[2.637, 7.821, 8.679], [4.011, 9.959, 7.54], [0.814, 6.384, 7.078], [1.701, 0.115, 8.396], [2.184, 3.921, 10.824], [7.281, 7.393, 1.549], [4.967, 8.647, 2.221], [6.819, 3.679, 3.021], [4.725, 2.712, 10.539]], "B": [[3.956, 3.973, 6.455], [2.377, 1.079, 10.875], [2.64, 6.9, 5.77], [0.872, 7.454, 3.949], [5.247, 5.631, 2.376], [10.704, 10.361, 7.192], [10.191, 5.625, 3.954], [3.987, 5.742, 9.84], [6.919, 10.486, 6.611], [9.388, 8.047, 3.446], [1.76, 0.583, 4.53], [3.834, 5.517, 4.424], [3.673, 10.363, 0.946], [5.454, 7.339, 8.672], [2.929, 1.649, 6.488]], "O": [[4.701, 0.684, 5.215], [7.154, 0.271, 5.62], [10.923, 4.884, 3.122], [10.729, 6.324, 0.985], [6.96, 3.541, 8.85], [2.573, 11.059, 0.568], [1.766, 4.706, 1.211], [6.539, 9.04, 1.266], [3.533, 4.467, 5.257], [3.628, 9.038, 1.214], [7.618, 4.739, 6.75], [0.91, 3.819, 9.696], [6.451, 10.439, 10.093], [3.772, 9.423, 5.922], [3.026, 2.314, 0.061], [5.804, 10.692, 7.582], [5.03, 1.492, 9.296], [3.895, 4.39, 10.253], [9.637, 3.063, 8.48], [9.824, 5.332, 9.766], [8.126, 2.981, 2.129], [2.709, 10.892, 3.916], [7.696, 1.121, 8.587], [10.403, 7.093, 3.928], [4.978, 4.588, 7.173], [7.644, 7.076, 5.675], [5.209, 6.245, 9.478], [7.534, 0.489, 1.18], [6.253, 2.279, 3.878], [2.118, 1.589, 5.394], [6.222, 2.467, 6.517], [4.472, 8.271, 8.398], [1.03, 8.812, 4.134], [2.499, 9.601, 8.559], [9.934, 7.939, 10.228], [10.424, 9.681, 6.029], [5.029, 9.564, 3.647], [2.844, 6.473, 9.804], [7.689, 9.416, 6.804], [4.9, 11.037, 1.023], [6.074, 2.502, 0.467], [9.675, 9.367, 3.585], [3.412, 2.841, 6.968], [6.71, 7.42, 8.172], [8.319, 7.501, 2.911], [8.563, 2.397, 10.717], [1.561, 1.017, 9.825], [0.69, 7.626, 8.332], [4.172, 5.297, 3.152], [2.641, 6.759, 7.135], [5.594, 6.983, 2.15], [10.279, 9.821, 8.412], [0.43, 0.29, 4.277], [8.109, 6.55, 0.331], [9.377, 5.178, 4.904], [3.107, 0.562, 7.364], [0.43, 0.332, 7.253], [9.288, 7.496, 7.661], [6.877, 4.958, 4.223], [0.081, 4.94, 7.479], [1.489, 6.816, 2.871], [1.274, 6.792, 5.35], [3.658, 6.807, 4.9], [6.003, 4.705, 1.826]], "Si": [[10.944, 9.876, 4.492], [6.104, 1.492, 5.225], [4.07, 10.36, 4.639], [6.239, 0.504, 8.958], [8.266, 2.563, 9.156], [6.425, 3.841, 7.342], [0.756, 5.664, 1.964], [7.583, 2.128, 0.904], [6.412, 10.564, 0.638], [7.843, 5.493, 5.346], [7.808, 7.838, 7.085], [10.69, 4.261, 8.875], [9.621, 6.466, 10.896], [10.285, 8.246, 8.71]]}}, "run_times": ["melt and quench on the learned potential PET-MAD-S 1.6 (with VASP's single points, to correct its pressure), 6 runs (102 atoms): 6,135 to 7,342 s each on 4 vCPUs (AMD EPYC).", "r²SCAN+rVV10 relaxation in VASP, 6 runs (102 atoms): 213 to 706 s each on 16 vCPUs (AMD EPYC, Intel Xeon).", "r²SCAN response to a field in VASP, 4 runs (102 atoms): 580 to 1,855 s each on 16 vCPUs (AMD EPYC, Intel Xeon).", "r²SCAN response to a field in VASP (again, by damped steps, as the Born charges had missed their sum rule), 3 runs (102 atoms): 1,411 to 2,695 s each on 16 vCPUs (AMD EPYC).", "r²SCAN+rVV10 force constants in VASP, 4 runs (102 atoms): 565 to 832 s each on 16 vCPUs (AMD EPYC, Intel Xeon).", "r²SCAN+rVV10 elastic constants in VASP, 5 runs (102 atoms): 539 to 1,014 s each on 16 vCPUs (AMD EPYC, Intel Xeon).", "HSE06 levels in VASP, 4 runs (102 atoms): 69 to 170 s each on 16 vCPUs (AMD EPYC, Intel Xeon).", "r²SCAN optical spectrum in VASP, 4 runs (102 atoms): 503 to 883 s each on 16 vCPUs (AMD EPYC).", "r²SCAN+rVV10 elastic constants in VASP, with no result: 1,104 s on 16 vCPUs (AMD EPYC)."]}